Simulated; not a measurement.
{"formula": "Ba3CaPa2O9", "space_group": "P-3m1", "property": "spin–orbit splittings at the band edges", "method": {"name": "r²SCAN with spin–orbit coupling", "program": "dft", "known_error": "In our tests on 11 semiconductors with no atom heavier than tellurium, r²SCAN's split-off energies were typically 5% under the measured ones (in Carrier and Wei, arXiv:cond-mat/0403409), while its gaps are usually too narrow, and its spin splittings have had only one test against measurement (Sakano et al., arXiv:1205.3005)."}, "notes": ["The bands, and so the gap, were made self-consistent with spin–orbit coupling, with no atom moved.", "The crystal has an inversion, which with time reversal keeps every level twofold, so no band's spins are split.", "The remaining notes are on the crystal's structure and ground state.", "Few compounds of Pa have been made, so a missing competing phase is likelier than usual.", "Where empty 5f levels set the gap, that in r²SCAN can be far narrower than a hybrid functional's, and we haven't tested it against measurement.", "With spin–orbit coupling a gap in r²SCAN is usually too narrow, so it needn't be nearer the real one than the gap without."], "structure": {"cell": {"a": 6.235, "c": 7.674}, "sites": [["Ba", "1a", 0, 0, 0], ["Ba", "2d", "1/3", "2/3", 0.3551], ["Ca", "1b", 0, 0, 0.5], ["Pa", "2d", "1/3", "2/3", 0.8304], ["O", "3e", 0.5, 0, 0], ["O", "6i", 0.1732, 0.8268, 0.6722]], "relaxed_in": "r²SCAN", "starting_structure": "a calculated one from the Alexandria database"}, "values": {"r²SCAN_gap_without_the_coupling_eV": 3.68, "r²SCAN_gap_with_the_coupling_eV": 3.38, "valence_top_at": "K", "conduction_bottom_at": "A", "valence_spin_splitting_meV": 0, "valence_spin_splitting_coefficient_α_eV_Å": 0, "conduction_spin_splitting_meV": 0, "conduction_spin_splitting_coefficient_α_eV_Å": 0}, "ground_state": {"method": "r²SCAN", "program": "dft", "energy_above_hull_meV_per_atom": 3, "magnetic_order": "none"}, "notes_on_the_results": {"notes": ["Without the coupling, the valence edge at K has three levels within 150 meV. With it, the second pair of levels there lies 338 meV lower than the first, and the third 377 meV lower. The closest fit to one threefold level has a split-off energy of 159 meV. That doesn't count as a value, since the fit misses one of the levels by 114 meV.", "Without the coupling, the conduction edge isn't a threefold level that lies clear of the other bands, so it gets no split-off energy."]}, "run_times": {"this_property": ["r²SCAN+SOC single point with band energies (15 atoms, 36 k-points, with a search for the band edges over many further k-points): 13 s on 16 vCPUs (AMD EPYC)."]}}